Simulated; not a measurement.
{"film": "amorphous In–Zn oxide (In:Zn = 1:1)", "defect": "a proton", "series": "Protons in whole cells of amorphous In–Ga–Zn oxides, from film to film", "method": "Plane-wave PAW DFT in our DFT code, at the one k-point (¼, ¼, ¼) and at the film's own fixed lattice. r²SCAN found the structures, with the middle of a smooth cutoff at 330 eV in the searches and then at 540 eV. HSE06, DD-PBE0 and HISS are single points at those structures, at 510 eV. DD-PBE0 has 1/ε∞ = 0.248 of exact exchange, by the film's calculated ε∞, and HISS is a double range-separated hybrid. An even number of electrons was relaxed without spin, and then tested for a lower magnetic state in r²SCAN, but not in the hybrids. \"HSE06, relaxed\" has each structure converged again in HSE06. The search alone was at the k-point (½, ½, ½). A site is named by the metals about its O in the perfect film. The proton was relaxed from three starts on every O, and from more on the lower ones, with no anneal of the film. The hydride was relaxed in holes throughout the cell, and again about the lowest. A minimum or a hop wasn't kept if its atoms that move over 0.5 Å are 20 or more, and form a chain across the cell, and so join their own images. A glass can relax for good when it's disturbed. So at low or limiting minima the defect was undone and the film relaxed, and any gain of over 0.05 eV was added back there, and at each minimum that is nearer to that film than to the first. That test can miss a gain, so a low site may still owe some of its depth to one. It can also find a gain that a form hadn't taken, which puts that form too high. At −1, H was also searched throughout the cell as a hydroxyl beside two electrons that metals trap, mostly by drawing two metals together as the O between them made way. That search was at (¼, ¼, ¼), and passed over any form whose undoing left the glass itself lower. Each such form has its own correction for images. It had no hops, so how fast it arises is unknown. Hops between those minima were then tried in rounds, the likeliest to carry the flow first, by nudged elastic bands or from guessed saddles, and each saddle was converged and relaxed down both sides. It gets the lesser of their gains, and lies no lower than either. A converged elastic band also joins its own ends, at its top, and a low one that failed to was run longer, with twice the images. A band can step over a narrow saddle or a gain, or pass through a minimum or a hop that spans the cell, and so may join its ends too low. The search paired only minima whose O lie within 3.5 Å in the perfect film, and tried at most two hops between two O. But the film can shift two O together, so a last stage also allowed pairs whose O lie further apart, and any hop that was guessed to be low. It tried those that were likely to lower the way across, in up to six rounds. The long-range barrier is the top of the lowest way that was found from a site to its own periodic image, over the cell's lowest site, without the zero-point energy. The diffusivity D is that of one defect in equilibrium on the whole periodic network, as the mean of three axes. The search aims at the lowest way in any direction, so D is often that of one channel, which repeats from cell to cell. Rates are from harmonic transition-state theory with quantum modes and no thermal expansion, times Skodje and Truhlar's tunnelling factor for a parabolic barrier. A prefactor is one saddle's rate divided by exp(−barrier/kT), so it includes the zero-point energy, which the barrier leaves out. Every method's rate has r²SCAN's prefactor, in which any other mode within 15 cm⁻¹ of zero counts as 15. The modes are the whole cell's, at the search's settings. A site's share of the time includes its vibrations' free energy, and a rate from the lowest site counts only for that site's share. Only the sites and saddles that matter most were converged at 540 eV, and have their own hybrids and modes. The rest keep the search's energies, moved as those moved on average, though a hybrid can reorder them by a few tenths of an eV. A linear fit of ours, of the hybrids' energies to interatomic distances, then picked any further minima of charge +1 that a hybrid might put under the lowest, and up to three of those were converged too. One was passed over if it lay in another relaxed film, or if its own or a neighbour's undoing showed a gain in r²SCAN, or by that fit one of over half its depth in a hybrid. No value is the fit's. It also picked saddles to converge, where their assumed heights made a hybrid's way across seem too low or too high. A step's free energy is never taken as lower than that of either end. Where unconverged minima more than halved D in that way, the weightiest were converged too. A missed hop would make D too low, and a missed deeper site too high. A real film also has rarer and deeper sites than one cell, and other defects that trap, so fewer defects should move more slowly there. A formation energy has the Fermi level at the same method's conduction edge, with the atoms at rest, counts O from ½O₂ and H from ½H₂, and has Kumagai and Oba's correction for a charge's images, as the mean over the cell's converged structures at that charge. The level is the Fermi level at which the lowest forms that were found at the two charges tie, wherever they lie in the cell. It's counted from that edge, so one in the gap is negative. D at the edge is for the Fermi level at the conduction edge, if the proton freely becomes the cell's lowest hydride or, where that was searched, its lowest hydroxyl beside two trapped electrons, which are assumed not to move. It counts H's own three modes in each. A hydride can in fact hop, which may raise it by several decades where the (+1/−1) level is in the gap, while a lower form at −1 would lower it. In, Ga and Zn count as bonded to O within 2.65, 2.35 and 2.5 Å, and to H within 2.45, 2.2 and 2.25. A bond to O is broken or made if it passes that by 0.15 Å on both sides.", "film's_making": "The film is modelled by 7 cubic, periodic and stoichiometric cells of 162 atoms, with no surface and no hydrogen of their own. A learned potential cooled each from a melt, at 10 K/ps from 1,900 to 700 K, at no pressure. 5 more of this film's cells were dropped for beginning to crystallise. r²SCAN relaxed the cells to zero pressure, though a cube keeps a shear stress of about 1 GPa, and aged them: it put a vacancy (neutral, and +2) or a proton at each O, or a hydride beside each metal atom, relaxed, undid that and relaxed again, and kept any form that was over 0.04 eV lower with no O–O or metal–metal bond. A wider search can still find lower ones. A sputtered or ALD film isn't made so, and its structure may differ.", "known_errors": "In six cells of different compositions, r²SCAN's search went on with more starts at every O and about 70% more hops, but within its limits on which minima it pairs. That moved the barrier by at most 0.04 eV (3%), and D at 300 °C by at most 0.4 of a decade. An anneal by a learned potential, of 32 ps at up to 900 K, then led to a deeper site in two, by 0.12 and 0.18 eV (9 and 15% of the barrier, and about a decade in D), or in all six, by up to 0.5, if changes that span the cell count. In 14 cells the lowest site and the two weightiest saddles were converged again in a cell eight times as large, in r²SCAN at the lower cutoff and with no new search. The heights of 27 saddles moved by 0.12 eV (root mean square; 9% of the mean barrier), and by up to 0.3, while 1 didn't converge. None of those cells was of lowered density. Some of a site's depth in a hybrid may be a gain of the film's that r²SCAN lacks. The remaining tests were of single hops in such films. At the full cutoff and with opposite finite differences, 12 hops' r²SCAN prefactors moved by 0.08 of a decade (root mean square; 20%), but the harmonic approximation itself wasn't tested. At the same structures, 31 r²SCAN barriers differed in VASP by 0.05 eV (root mean square; 6%). Against the RPA at the same structures, 36 barriers of defects with H were on average 12% lower in r²SCAN, and 7 to 8% in HSE06 and DD-PBE0, while HISS's scattered by 12%. For 24 of bare vacancies, the root mean square difference was 5% in HSE06 and DD-PBE0, 10% in r²SCAN and 14% in HISS.", "lab_check": "For H⁺ in crystalline In₂O₃, HSE06's diffusivity at 450 °C was 6 times the measured one, within our bar of 30 times, but its activation energy was 44% (0.21 eV) too high, which misses our bar of 25%. In amorphous InGaZnO₄, HSE06's diffusivity (a geometric mean of eight cells) was off from four measured ones by a factor of 12 (from the logarithms' root mean square), within the bar of 30, being about 12 times too low at 100 °C and 19 times too high at 400. Its activation energy was 54% (0.44 eV) over the slope through those four, which misses the bar of 25%, and the other methods' were 46 to 68% over. The search was widened after the first comparison, in which HSE06 had a factor of 14 and 61%. The four are from one study, by way of a later paper's figure, of films rich in H whose ratio we took to be 1:1:1, and don't lie on one line: deuterium's slope up to 200 °C is 0.89 eV, and H's from 300 °C is 1.29. In crystalline ZnO, where we set no bar as measured slopes disagree, HSE06's diffusivity at 300 °C was about 85 times two measured ones, which traps may lower. Models of films' anneals and transistors' drift that were built on like calculations have missed their tests against measurements.", "cell": {"name": "cell 5", "atoms": "In36 Zn36 O90", "side_Å": 12.79, "film's_density_g/cm³": 6.32, "defects_per_cm³": "5e+20"}, "search": "408 relaxations and 374 tried hops (14 of them in the last stage) gave 320 minima and 293 saddles that were kept. Of those, 7 sites and 12 tops were converged at 540 eV and kept, which in r²SCAN at 300 °C have 100% of the defect's time and 60% of the resistance. The main ones are given.", "lowest_sites": [{"site": "O 127 (InZn2)", "hydrogen": [{"nearest_O_Å": 1.002, "next_O_Å": 1.71, "between_those_O_Å": 2.71, "nearest_O's_metals": "Zn at 1.90 Å (4 O), Zn at 2.03 Å (4 O), In at 2.35 Å (5 O)", "Bader_charge_e": 0.63}], "film's_change": {"furthest_move": "In by 0.55 Å", "move_over_0.5_Å": "1 In and 1 Zn", "bonds_broken": "1 In–O and 1 Zn–O", "bonds_made": "1 In–O"}, "over_the_lowest_eV": {"r²SCAN": 0.0, "HSE06": 0.0, "DD-PBE0": 0.0, "HISS": 0.0, "HSE06, relaxed": 0.0}, "share_of_the_defect's_time_in_r²SCAN": {"100 °C": "93%", "400 °C": "67%"}}, {"site": "O 133 (In3)", "hydrogen": [{"nearest_O_Å": 1.035, "next_O_Å": 1.57, "between_those_O_Å": 2.6, "nearest_O's_metals": "In at 2.21 Å (5 O), In at 2.30 Å (6 O), In at 2.30 Å (6 O)", "Bader_charge_e": 0.63}], "film's_change": {"furthest_move": "O by 0.38 Å", "bonds_broken": "1 In–O and 1 Zn–O"}, "over_the_lowest_eV": {"r²SCAN": 0.16, "HSE06": 0.19, "DD-PBE0": 0.19, "HISS": 0.21, "HSE06, relaxed": 0.19}, "share_of_the_defect's_time_in_r²SCAN": {"100 °C": "6%", "400 °C": "29%"}}], "lowest_way_across_in_r²SCAN": {"steps": 16, "sites": "O 101 (In3Zn), O 130 (In2Zn2), O 105 (InZn2), O 92 (In3Zn), O 132 (In2Zn), O 158 (InZn3), O 102 (Zn4), O 117 (In3), O 101 (In3Zn)"}, "limiting_steps": [{"step": "the film rearranges about the defect", "top": "a saddle", "sites": ["In3Zn"], "H_moves_Å": 0.7, "film's_change": {"furthest_move": "O by 1.13 Å", "move_over_0.5_Å": "5 O, 1 In and 2 Zn", "bonds_broken": "3 In–O and 1 Zn–O", "bonds_made": "4 In–O and 2 Zn–O"}, "hydrogen": [{"nearest_O_Å": 0.987, "next_O_Å": 1.87, "between_those_O_Å": 2.79, "nearest_O's_metals": "Zn at 2.08 Å (4 O), In at 2.19 Å (5 O), In at 2.47 Å (7 O), In at 2.52 Å (6 O)", "Bader_charge_e": 0.58}], "atoms_within_3.5_Å_of_the_moving_H_xyz": "H 0.00 0.00 0.00; O 0.34 0.72 -0.58; O -1.25 -1.26 0.59; O 0.76 0.60 2.11; In -1.64 0.65 -1.50; O 1.55 -1.79 -0.24; In 2.29 -0.07 0.81; In -1.33 0.19 2.11; In 1.35 -0.83 -2.22; Zn 0.76 2.64 0.11; O -0.76 -0.91 -2.56; Zn 0.11 -2.71 0.91; O -2.97 0.97 0.03; O 3.06 0.53 -1.12; O -1.04 3.15 -0.48; Zn -2.88 -1.83 -0.38", "imaginary_wavenumber_cm⁻¹": 67, "over_the_lowest_site_eV": {"r²SCAN": 1.37, "HSE06": 1.47, "DD-PBE0": 1.47, "HISS": 1.56, "HSE06, relaxed": 1.46}, "prefactor_from_r²SCAN's_lowest_site_THz": {"100 °C": 34.0, "200 °C": 36.0, "300 °C": 37.0, "400 °C": 38.0}, "share_of_the_network's_resistance_in_r²SCAN": {"100 °C": "12%", "400 °C": "15%"}}, {"step": "the proton moves to another O, with its O–H bond whole at the top", "top": "a saddle", "sites": ["In2Zn2", "InZn3"], "H_moves_Å": 3.42, "film's_change": {"furthest_move": "O by 0.94 Å", "move_over_0.5_Å": "3 O and 1 Zn", "bonds_broken": "2 Zn–O", "bonds_made": "1 In–O and 2 Zn–O"}, "hydrogen": [{"nearest_O_Å": 0.97, "next_O_Å": 2.0, "between_those_O_Å": 2.66, "nearest_O's_metals": "In at 2.15 Å (5 O), In at 2.21 Å (6 O), Zn at 2.24 Å (5 O)", "Bader_charge_e": 0.55}], "atoms_within_3.5_Å_of_the_moving_H_xyz": "H 0.00 0.00 0.00; O -0.30 0.86 0.32; O -0.13 -1.68 1.08; Zn -0.81 -1.79 -0.83; In 0.76 0.32 2.11; In -0.04 1.53 -1.77; O -0.93 -0.32 -2.17; O 2.10 0.08 -1.32; O 2.51 -0.66 1.66; Zn 0.02 3.02 0.82; In 1.82 -2.51 0.76; O 0.82 -2.91 -1.16; O 1.30 2.38 2.05; O 1.26 3.00 -1.06", "imaginary_wavenumber_cm⁻¹": 306, "over_the_lowest_site_eV": {"r²SCAN": 1.29, "HSE06": 1.36, "DD-PBE0": 1.36, "HISS": 1.35, "HSE06, relaxed": 1.36}, "prefactor_from_r²SCAN's_lowest_site_THz": {"100 °C": 40.0, "200 °C": 41.0, "300 °C": 42.0, "400 °C": 44.0}, "share_of_the_network's_resistance_in_r²SCAN": {"100 °C": "14%", "400 °C": "5%"}}, {"step": "the proton moves to another O", "top": "a saddle", "sites": ["In2Zn2", "InZn2"], "H_moves_Å": 1.74, "film's_change": {"furthest_move": "Zn by 0.54 Å", "move_over_0.5_Å": "1 Zn", "bonds_broken": "1 In–O and 1 Zn–O", "bonds_made": "1 In–O and 1 Zn–O"}, "hydrogen": [{"nearest_O_Å": 1.192, "next_O_Å": 1.26, "between_those_O_Å": 2.45, "nearest_O's_metals": "Zn at 1.95 Å (4 O), In at 2.09 Å (4 O), Zn at 2.13 Å (5 O)", "Bader_charge_e": 0.59}], "atoms_within_3.5_Å_of_the_moving_H_xyz": "H 0.00 0.00 0.00; O -0.67 0.63 -0.76; O 0.61 -0.67 0.87; Zn -1.87 0.85 0.77; Zn 1.05 1.08 1.59; In -0.26 -0.92 -2.10; O -0.45 -2.59 -0.79; O -0.83 0.93 2.45; Zn 1.59 -2.23 0.39; O 0.79 2.64 0.52; In -0.84 -1.19 2.50; Zn -0.63 2.75 -0.88; O 1.65 -0.16 -2.54; O -2.76 -0.91 0.97", "imaginary_wavenumber_cm⁻¹": 799, "over_the_lowest_site_eV": {"r²SCAN": 1.37, "HSE06": 1.39, "DD-PBE0": 1.4, "HISS": 1.4, "HSE06, relaxed": 1.38}, "prefactor_from_r²SCAN's_lowest_site_THz": {"100 °C": 690.0, "200 °C": 340.0, "300 °C": 230.0, "400 °C": 170.0}, "share_of_the_network's_resistance_in_r²SCAN": {"100 °C": "11%", "400 °C": "7%"}}, {"step": "the proton moves to another O, with its O–H bond whole at the top", "top": "a saddle", "sites": ["In3", "In3Zn"], "H_moves_Å": 2.39, "film's_change": {"furthest_move": "Zn by 0.65 Å", "move_over_0.5_Å": "1 Zn", "bonds_broken": "1 In–O and 1 Zn–O", "bonds_made": "1 Zn–O"}, "hydrogen": [{"nearest_O_Å": 0.988, "next_O_Å": 1.7, "between_those_O_Å": 2.58, "nearest_O's_metals": "In at 2.16 Å (6 O), In at 2.23 Å (6 O), In at 2.39 Å (5 O)", "Bader_charge_e": 0.58}], "atoms_within_3.5_Å_of_the_moving_H_xyz": "H 0.00 0.00 0.00; O 0.18 -0.42 0.87; O 0.15 -0.13 -1.69; Zn 0.57 1.69 -1.22; In 1.92 -1.05 -0.37; In -1.93 -0.89 0.93; O 1.42 2.14 0.73; O -1.79 -2.36 -0.59; O -2.37 1.30 1.37; In -1.77 -0.85 -2.40; O -1.06 2.77 -0.96; O -3.02 0.08 -1.06; O 1.09 -2.79 -1.31; Zn 0.85 1.83 2.61; In 0.96 -1.60 2.80; Zn -2.77 1.91 -0.47", "imaginary_wavenumber_cm⁻¹": 306, "over_the_lowest_site_eV": {"r²SCAN": 1.36, "HSE06": 1.38, "DD-PBE0": 1.38, "HISS": 1.33, "HSE06, relaxed": 1.37}, "prefactor_from_r²SCAN's_lowest_site_THz": {"100 °C": 420.0, "200 °C": 420.0, "300 °C": 420.0, "400 °C": 420.0}, "share_of_the_network's_resistance_in_r²SCAN": {"100 °C": "2%", "400 °C": "2%"}, "sets_the_barrier_in": ["r²SCAN", "HSE06", "DD-PBE0", "HISS", "HSE06, relaxed"]}], "long-range_barrier_eV": {"r²SCAN": 1.36, "HSE06": 1.38, "DD-PBE0": 1.38, "HISS": 1.33, "HSE06, relaxed": 1.37}, "its_range_across_methods": {"eV": 0.05, "percent_of_their_mean": 4}, "that_barrier_plus_the_lowest_site's_formation_energy_eV": {"r²SCAN": -0.25, "HSE06": -0.14, "DD-PBE0": 0.16, "HISS": 0.19, "HSE06, relaxed": -0.09}, "level_(+1/−1)_between_the_lowest_forms,_with_H⁻_alone_at_−1,_from_the_conduction_edge_eV": {"r²SCAN": 1.22, "HSE06": 1.11, "DD-PBE0": 0.81, "HISS": 0.75, "HSE06, relaxed": 1.05}, "that_level_with_the_lower_of_H⁻_and_a_hydroxyl_beside_two_trapped_electrons_eV": {"r²SCAN": 1.04, "HSE06": 0.91, "DD-PBE0": 0.62, "HISS": 0.62, "HSE06, relaxed": 0.87}, "methods_agree_on_that_one's_sign": true, "note_on_it": "In r²SCAN it rests on a shallow trap, whose electrons the band may take in a larger cell.", "diffusivity": {"100 °C": {"log10_of_D_in_cm²/s": {"r²SCAN": -18.5, "HSE06": -19.0, "DD-PBE0": -19.0, "HISS": -18.3, "HSE06, relaxed": -18.9}, "range_in_decades": 0.7, "log10_of_D_at_the_edge": "the same", "proton's_over_deuteron's_in_r²SCAN": 1.8}, "200 °C": {"log10_of_D_in_cm²/s": {"r²SCAN": -14.8, "HSE06": -15.1, "DD-PBE0": -15.2, "HISS": -14.7, "HSE06, relaxed": -15.0}, "range_in_decades": 0.5, "log10_of_D_at_the_edge": "the same", "proton's_over_deuteron's_in_r²SCAN": 1.5}, "300 °C": {"log10_of_D_in_cm²/s": {"r²SCAN": -12.3, "HSE06": -12.6, "DD-PBE0": -12.6, "HISS": -12.3, "HSE06, relaxed": -12.5}, "range_in_decades": 0.3, "log10_of_D_at_the_edge": "the same", "proton's_over_deuteron's_in_r²SCAN": 1.4}, "400 °C": {"log10_of_D_in_cm²/s": {"r²SCAN": -10.6, "HSE06": -10.9, "DD-PBE0": -10.9, "HISS": -10.6, "HSE06, relaxed": -10.8}, "range_in_decades": 0.2, "log10_of_D_at_the_edge": "the same", "proton's_over_deuteron's_in_r²SCAN": 1.3}}, "Arrhenius_fit_of_D": {"activation_energy_eV": {"r²SCAN": 1.31, "HSE06": 1.35, "DD-PBE0": 1.35, "HISS": 1.28, "HSE06, relaxed": 1.35}, "log10_of_D0_in_cm²/s": {"r²SCAN": -0.8, "HSE06": -0.7, "DD-PBE0": -0.7, "HISS": -1.1, "HSE06, relaxed": -0.7}}, "notes": ["The defect was undone at 46 minima of charge +1, and the film gained under 0.05 eV at each."], "run_times": ["rough r²SCAN relaxations of a search, in our DFT code, 52 runs (162 atoms): 50 to 329 s each on 4 vCPUs (AMD EPYC, Intel Xeon).", "rough r²SCAN searches for saddles, from guesses or nudged elastic bands, with their descents, in our DFT code, 120 runs (163 atoms): 348 to 4,028 s each on 4 vCPUs (AMD EPYC, Intel Xeon).", "rough r²SCAN searches for saddles, from guesses or nudged elastic bands, with their descents, in our DFT code, 14 runs (163 atoms): 94 to 407 s each on 8 vCPUs (AMD EPYC).", "r²SCAN relaxation and single point, in our DFT code, 7 runs (163 atoms): 11 to 18 s each on one H200.", "single points in HSE06, DD-PBE0, HISS, with the search for lower states, in our DFT code, 18 runs (163 atoms): 35 to 75 s each on one H200.", "HSE06 relaxation and single point, in our DFT code, 7 runs (163 atoms): 20 to 36 s each on one H200.", "the whole cell's rough r²SCAN force constants, by finite differences, in our DFT code, 18 runs (163 atoms): 112 to 155 s each on one H200.", "r²SCAN saddle search and single point, in our DFT code, 11 runs (163 atoms): 13 to 21 s each on one H200.", "HSE06 saddle search and single point, in our DFT code, 11 runs (163 atoms): 26 to 59 s each on one H200.", "the molecule H₂ in each method, in our DFT code (2 atoms): 56 s on one H200.", "r²SCAN saddle search and single point, in our DFT code (163 atoms): 181 s on 8 vCPUs (AMD EPYC).", "single points in HSE06, DD-PBE0, HISS, with the search for lower states, in our DFT code (163 atoms): 40 s on one H100.", "HSE06 saddle search and single point, in our DFT code (163 atoms): 30 s on one H100.", "the whole cell's rough r²SCAN force constants, by finite differences, in our DFT code (163 atoms): 144 s on one H100."]}